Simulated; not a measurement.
{"formula": "Cu2TeCl6", "space_group": "R-3", "property": "electric field gradients and quadrupole couplings", "method": {"name": "r²SCAN+rVV10", "program": "dft", "known_error": "In our tests on 74 crystals, 83 quadrupole couplings of various elements lay typically 10% from the measured ones, and within 25% four times in five, though small ones can be far off."}, "notes": ["The gradients are for atoms at rest. Vzz is the tensor's principal value of largest size. A coupling is the size of eQVzz/h, for the isotope's tabulated quadrupole moment Q (Stone, IAEA, INDC(NDS)-0833, 2021).", "Spin–orbit coupling is left out, which can move the gradients at and beside Te. In our tests it moved some heavy elements' by next to nothing, and Bi's in Bi₂Se₃ by over half.", "The remaining notes are on the crystal's structure and ground state.", "r²SCAN binds monovalent Cu in halides too weakly against divalent Cu and the metal, by 0.3 to 0.5 eV for each Cu atom in our tests against measurement. So it makes the real CuCl, CuBr and CuI unstable, and halides with less Cu too stable.", "r²SCAN+rVV10 puts Cu's and Ag's filled d levels too high, so such a compound's gap is typically 1 to 2 eV too narrow, and can close.", "With spin–orbit coupling a gap in r²SCAN+rVV10 is usually too narrow, so it needn't be nearer the real one than the gap without."], "values": {"sites": {"Cu": {"Vzz_1e21_V_per_m2": 8.24, "asymmetry": 0.0, "Vzz_axis": "along c", "isotope": "63Cu", "quadrupole_coupling_size_MHz": 43.8, "highest_NQR_line_MHz": 21.9}, "Te": {"Vzz_1e21_V_per_m2": -2.74, "asymmetry": 0.0}, "Cl": {"Vzz_1e21_V_per_m2": 14.8, "asymmetry": 0.71, "isotope": "35Cl", "quadrupole_coupling_size_MHz": 29.2, "highest_NQR_line_MHz": 15.8}}}, "structure": {"cell": {"a": 6.414, "c": 17.802}, "sites": [["Cu", "6c", 0, 0, 0.2536], ["Te", "3a", 0, 0, 0], ["Cl", "18f", -0.0128, 0.324, 0.9165]], "relaxed_in": "r²SCAN+rVV10", "starting_structure": "a calculated one, made by putting other elements into a structure from the Materials Project or the Crystallography Open Database and relaxing it with the learned potential PET-OMat"}, "ground_state": {"method": "r²SCAN+rVV10", "program": "dft", "energy_above_hull_meV_per_atom": 63, "magnetic_order": "none"}, "notes_on_the_results": {"notes": ["By Löwdin's projections, Cu's d orbitals hold 9.81 electrons, and dxy + dx²−y² − (dxz + dyz)/2 − dz² is −0.06, with z along the axis of Vzz. These counts move charge from anions to cations, so they compare only between sites with like neighbours, and to about 0.03 electron. A positive imbalance makes Vzz more positive, but uneven p orbitals, which aren't counted, often outweigh it."]}, "run_times": {"this_property": ["r²SCAN+rVV10 single point with electric field gradients (9 atoms, 6×6×6 k-mesh): 41 s on 4 vCPUs (Intel Xeon).", "r²SCAN+rVV10 single point (9 atoms, 6×6×6 k-mesh): 39 s on 4 vCPUs (Intel Xeon).", "Together these used 5.3 vCPU-minutes."]}}